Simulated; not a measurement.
{"formula": "MgV2O2F6", "space_group": "P1", "property": "a calculation that gave no result", "of": {"calculation": "magnetocrystalline anisotropy", "settings": {"functional": "r2SCAN", "self-consistent": false}}, "method": {"name": "magnetocrystalline anisotropy, for the crystal as relaxed in r²SCAN+U (U = 1 eV on V)", "program": "dft"}, "notes": ["The remaining notes are on the crystal's structure and ground state.", "In our tests on five chlorides and bromides, the gap in r²SCAN with a U was up to 1.5 eV too narrow. We have tested no fluoride, whose gap may be several eV too narrow.", "r²SCAN+U can choose the wrong magnetic order, or give one to a crystal that really has none.", "A U can give moments to a compound with one d electron that really has none, as it does the metal SrVO₃, and VO₂, whose ions really pair."], "caution": "The crystal's structure or ground state is in some doubt; see the notes after the results.", "structure": {"cell": {"a": 5.279, "b": 5.279, "c": 5.955, "alpha": 90.31, "beta": 64.75, "gamma": 88.13}, "sites": [["Mg", "1a", 0, 0, 0], ["V", "1a", 0.4322, 0.2797, 0.5536], ["V", "1a", 0.9186, 0.7265, 0.5587], ["O", "1a", 0.2083, 0.4686, 0.5047], ["O", "1a", 0.6855, 0.539, 0.5432], ["F", "1a", 0.1111, 0.8315, 0.2264], ["F", "1a", 0.218, 0.9677, 0.6163], ["F", "1a", 0.2441, 0.2865, 0.9076], ["F", "1a", 0.6629, 0.1695, 0.2228], ["F", "1a", 0.7104, 0.0454, 0.6263], ["F", "1a", 0.826, 0.7271, 0.9045]], "relaxed_in": "r²SCAN+U (U = 1 eV on V)", "starting_structure": "a calculated one from the Materials Project"}, "ground_state": {"method": "r²SCAN+U", "program": "dft", "energy_above_hull_meV_per_atom": 63, "magnetic_order": "ferromagnetic", "kind_of_order_is_decided_in_this_method": false}, "notes_on_the_results": {"notes": ["The anisotropy is not settled, since second variation couldn't be solved, and self-consistent runs alone aren't made for an order of so low a symmetry. The finest k-mesh has 120 points, with a smearing of 0.05 eV.", "The remaining notes are on the crystal's structure and ground state.", "The magnetic order is undecided, since the lowest states are too close to rank with confidence."]}, "run_times": {"this_calculation": ["r²SCAN single point with force-theorem magnetic anisotropy, stopped by an error (11 atoms, 72 k-points, spin-polarised): 34 s on 16 vCPUs (AMD EPYC).", "r²SCAN single point (11 atoms, 72 k-points, spin-polarised): 64 s on 4 vCPUs (AMD EPYC).", "r²SCAN single point (11 atoms, 120 k-points, spin-polarised): 24 s on 16 vCPUs (AMD EPYC).", "pymatgen, Ewald sums of magnetic dipoles: 1 s on 4 vCPUs (Intel Xeon).", "Together these used 20 vCPU-minutes."]}}